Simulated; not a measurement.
{"formula": "Au5Ga2Ge2", "space_group": "C2/m", "property": "plasma frequency and Fermi velocity", "method": {"name": "r²SCAN", "program": "The DFT code and BoltzTraP2 26.3.1", "known_error": "In our tests on 28 metals, its plasma frequencies missed the measured ones by 13% in the median and were mostly too high, most of all in the magnets Fe and FeSn, at 1.7 and 2.6 times the measured."}, "notes": ["BoltzTraP2 interpolated the bands from 2431 irreducible k-points. The sums over the Fermi surface are at 300 K, without spin–orbit coupling. The plasma frequency is Drude's, unscreened. All electrons are taken to have one mean free path λ, which isn't calculated. Correlations that make electrons heavier are left out."], "values": {"plasma_frequency_eV": 5.49, "rms_fermi_velocity_1e5_m_per_s": 7.91, "resistivity_times_mean_free_path_1e-16_ohm_m2": 13.9, "lowest_plasma_frequency_eV": 4.86, "highest_plasma_frequency_eV": 5.93, "resistivity_times_mean_free_path_along_best_axis_1e-16_ohm_m2": 12.5, "resistivity_times_mean_free_path_along_worst_axis_1e-16_ohm_m2": 16.4}, "structure": {"cell": {"a": 12.935, "b": 3.815, "c": 8.598, "beta": 123.36}, "sites": [["Au", "2a", 0, 0, 0], ["Au", "4i", 0.1017, 0, 0.7822], ["Au", "4i", 0.3905, 0, 0.691], ["Ga", "4i", 0.3383, 0, 0.9619], ["Ge", "4i", 0.1477, 0, 0.5311]], "relaxed_in": "r²SCAN", "starting_structure": "a calculated one from the Alexandria database"}, "ground_state": {"method": "r²SCAN", "program": "dft", "energy_above_hull_meV_per_atom": 85, "magnetic_order": "none"}, "notes_on_the_results": {"notes": ["The plasma frequency is 5.93 eV at 18° from the normal to the bc plane, 5.61 along b and 4.86 at 18° from c, with a root mean square of 5.49. On their own k-mesh, these sums have 0.36 states per eV and atom at the Fermi level.", "The resistivity times λ is 12.5 × 10⁻¹⁶ Ω m² at 16° from the normal to the bc plane, 13.3 along b and 16.4 at 16° from c, with a harmonic mean of 13.9."]}, "run_times": {"this_property": ["r²SCAN single point with band energies, 8 runs (9 atoms, 240 k-points): from 14 s (bands at 128 k-points) to 48 s (bands at 1,216 k-points) on 16 vCPUs (Intel Xeon), summing to 3.6 min.", "BoltzTraP2, band interpolation and Boltzmann transport, 4 runs (9 atoms, 5 bands): from 7 s (319 irreducible k-points) to 30 s (2,431 irreducible k-points) on 4 vCPUs (AMD EPYC), summing to 54 s.", "Together these used 62 vCPU-minutes."]}}